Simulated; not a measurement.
{"material": "amorphous Si₀.₇Mg₀.₃O₁.₀₃N₀.₄₄ on monolayer MoS₂", "family": "amorphous insulators on monolayer channels", "design": {"channel": "MoS2", "host": "Si", "guest": "Mg", "share": 0.3, "nitrogen": 0.3}, "what": "band alignment of amorphous Si₀.₇Mg₀.₃O₁.₀₃N₀.₄₄ and monolayer MoS₂, as the mean of 16 stacks", "method": "A stack is periodic, with one perfect trigonal prismatic sheet of 12 formula units between the two faces of a film of the insulator. The film was melted and quenched alone by the learned potential PET-MAD, with every mass set to 25 u, and four hydrogens on each face, which extra anions balance (two H₂O in an oxide). Restraints kept it within 21 Å, the anions apart, and each hydrogen on an anion near its face. That potential, with D3's dispersion, laid the sheet on the film and set the stack's height. Then r²SCAN+rVV10 relaxed its atoms for up to about eight steps at Γ, and r²SCAN at one other k-point lined up the sheet and the film's middle by the potentials at their atoms. The insulator's edges are medians over 6 cells of the glass alone, which PET-MAD quenched and r²SCAN relaxed. They are from PBE0 with 1/ε∞ of exact exchange, in one snapshot of PET-MAD's zero-point and 300 K vibrations. The sheet is cut from the 2H crystal, as r²SCAN+rVV10 relaxes that. Its edges are the free sheet's in HSE06, each moved as spin–orbit coupling moves r²SCAN's. The code is our DFT code, but for the crystal, the spin–orbit shifts and the glass's ε∞, which are VASP's. The optical permittivity is from r²SCAN in VASP.", "check_against_measurements": {"summary": "This method failed its check, against 20 barriers for holes by photoemission on MoS₂ and WS₂ of one or more layers. A change of insulator was 1.31 eV off (root mean square), where 0.5 was allowed and predicting no change gives 1.28. The values were 1.0 eV off, and the worst, one each of TiO₂ and ZnO, 2.5 eV. Three changes of channel on silica were 0.95 eV off, against 0.57. Six conduction edges by internal photoemission were from 0.4 eV too low to 1.4 eV too high. These figures are from before hydrogen was tethered to the anions in the melt. The channel's gap, which the barrier for electrons subtracts, is unchecked, as are the density, the permittivity and the bonds.", "properties": {}}, "caveats": ["The barriers rest on the dipoles of the film's faces, which the potential and the assumed amount of hydrogen set, and the standard errors leave that out. The potential feels no long-range field, and nothing keeps a film unpolarised. So a stack's barriers are for the film's middle, between faces whose own can differ by 2 eV. An insulator that is grown on a sheet may meet it quite differently, and its screening of the sheet's gap isn't included.", "A stack has a gap if r²SCAN gives it over 0.3 eV at its one k-point. The others are averaged in, and the mean is unsound if they are the majority.", "By our own rule, a cell is partly crystallised if its cations' strongest Bragg peak is over half a perfect crystal's. Glassy ones have 0.15 to 0.4 of it, and some lie between.", "The hybrid's gaps of these glasses can miss those of real films by about 2 eV either way. Silica's is 9.9 eV against a measured 8.9 (Afanas'ev and Stesmans, 2000).", "The quick quench leaves defects in some films, such as molecules of water, or silicon with under four anions."], "against_photoemission": "This very pair wasn't compared. In the check's SiO₂ on monolayer MoS₂, the insulator's conduction edge over the channel's valence edge is 1.41 eV above one group's measured value. In the check's SiO₂ on multilayer MoS₂, the insulator's conduction edge over the channel's valence edge is 0.97 eV above one group's measured value. Nitrogen moves the valence edge, and this design may miss by another amount.", "percent_of_stacks_with_a_gap": 68.75, "channel_gap_ev": 2.088, "values": {"electron_barrier_ev": 2.548, "hole_barrier_ev": 1.61, "insulator_gap_ev": 6.246, "density_g_cm3": 2.603, "optical_permittivity": 2.742}, "standard_errors_of_sampling": {"electron_barrier_ev": 0.162, "hole_barrier_ev": 0.156, "insulator_gap_ev": 0.079, "density_g_cm3": 0.03, "optical_permittivity": 0.031}, "standard_deviation_between_stacks_ev": 0.561, "with_the_glass_edges_from": {"r2scan": {"electron_barrier_ev": 1.75, "hole_barrier_ev": -0.16}, "hse06": {"electron_barrier_ev": 1.982, "hole_barrier_ev": 0.535}, "dielectric_dependent_pbe0_at_rest": {"electron_barrier_ev": 2.659, "hole_barrier_ev": 1.583}}, "partly_crystallised_but_counted_with_the_rest": {"stacks": "0 of 16", "cells_of_the_glass": "0 of 6"}, "estimate_for_four_sheets": {"how": "No such stack was calculated. Four free sheets' edges are placed by the potentials at their outermost sheet's atoms, in the monolayer's line-up. They are from a 6×6 k-mesh, which can widen the gap by about 0.1 eV.", "electron_barrier_ev": 2.556, "hole_barrier_ev": 2.15, "channel_gap_ev": 1.541}, "definitions": "The barrier for holes is the channel's valence edge less the insulator's, and that for electrons is the insulator's conduction edge less the channel's. By our own rule, the glass's valence edge passes over one filled level for every 20 anions, which in oxides usually puts it 0.2 to 0.7 eV under the highest, and with nitrogen can put it further. Its conduction edge passes over up to as many empty levels that are spread over fewer than ten atoms.", "run_times": ["r²SCAN and HSE06 on the channel in our DFT code, 2 runs (3 to 12 atoms): 8 to 30 s each on 16 vCPUs (AMD EPYC, Intel Xeon).", "melt, quench and vibrations of the glass with PET-MAD, 6 runs (124 atoms): 2,067 to 3,829 s each on 4 vCPUs (AMD EPYC).", "r²SCAN relaxation of the glass in our DFT code, 6 runs (124 atoms): 126 to 551 s each on 16 vCPUs (AMD EPYC, Intel Xeon).", "levels of the glass in our DFT code, once with HSE06 and twice with dielectric-dependent PBE0, 6 runs (124 atoms): 183 to 362 s each on 16 vCPUs (AMD EPYC, Intel Xeon).", "melt and quench of the film with PET-MAD, 16 runs (150 atoms): 918 to 3,457 s each on 4 vCPUs (AMD EPYC, Intel Xeon).", "relaxation of the sheet on the film with PET-MAD and D3, 16 runs (186 atoms): 494 to 1,458 s each on 4 vCPUs (AMD EPYC).", "r²SCAN+rVV10 relaxation of the stack in our DFT code, 16 runs (186 atoms): 57 to 361 s each on 16 vCPUs (AMD EPYC, Intel Xeon)."]}